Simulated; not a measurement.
{"formula": "BaO", "space_group": "P6_3/mmc", "property": "point defect", "of": {"defect": "S on O's site"}, "method": {"name": "r²SCAN supercell at one k-point, searched from several starting structures in PBEsol, relaxed in VASP, given its energies by single points in our DFT code, corrected for its size, and set against HSE06's band edges", "program": "VASP 6.6.1 for the supercells' structures, with our DFT code for their energies, our DFT code for the band edges and the permittivity, and pydefect 0.10.1 for the correction", "known_error": "This sort of defect wasn't checked systematically, but donors' levels deeper than 0.1 eV were 0.4 eV from measured ones on average, and anion vacancies' 0.6 eV; formation energies were 0.5 eV off for Schottky and Frenkel pairs, nearly all in halides, and a like calculation of neutral oxygen vacancies was 0.8 eV off. All those tests but the oxygen vacancies' had VASP's energies for the supercells, and not our DFT code's. The cells weren't relaxed again in our DFT code, which would usually change the energies only slightly."}, "notes": ["Charges from +2 to −2 were calculated, in a supercell of 48 atoms whose images lie 10.1 Å apart. There, at one mean-value k-point, away from Γ, VASP relaxed 15 defect structures with PBEsol, and then, with r²SCAN, the best at each charge that the defect held. A relaxation stops, often at its first step in the second functional, once it is predicted to gain under 4 meV more in the first or 8 meV in the second, and that gain is counted. One that runs out of steps may have up to 50 meV left. The size correction (after Kumagai and Oba) uses a static permittivity of 16 to 38 by axis.", "An electron that might trap itself beside it wasn't sought. Only the nearest neighbours are listed, so longer bonds may be left out. HSE06 often makes so wide a gap too narrow, by a few tenths of an eV or, in the widest, by over 2 eV, so levels may lie further from one edge or both than is given, and one just inside the true gap may be missed. The edges' error also passes into the formation energies of charged states, and of those with a shallow or localised carrier.", "The remaining notes are on the crystal's structure and ground state.", "A real form can lie above another if it is made at high pressure or temperature. DFT can also misrank two forms, as r²SCAN puts rutile above anatase, and hcp Co above bcc.", "The gap in r²SCAN is typically 20 to 30% too narrow, by our tests."], "values": {"host_band_gap_eV": 3.81, "stable_charges": [2, 0], "transition_levels": [{"charges": "+2/0", "above_valence_band_eV": 0.87, "below_conduction_band_eV": 2.94}], "formation_energy_with_fermi_level_at_valence_band_top_eV": {"+2": -0.39, "0": 1.34}, "formation_energy_with_fermi_level_in_mid_gap_eV": 1.34, "growth_for_these_energies": {"favours_the_defect": "most", "chemical_potentials_from_elements_at_0_K_eV": {"S": -1.83, "O": -2.46}, "in_equilibrium_with": ["solid BaS from the Materials Project"]}}, "structure": {"cell": {"a": 3.787, "c": 6.616}, "sites": [["Ba", "2c", "1/3", "2/3", 0.25], ["O", "2a", 0, 0, 0]], "relaxed_in": "r²SCAN", "starting_structure": "a calculated one from the Materials Project"}, "ground_state": {"method": "r²SCAN", "program": "our DFT code", "energy_above_hull_meV_per_atom": 15, "magnetic_order": "none"}, "notes_on_the_results": {"notes": ["Aligned by the mean electrostatic potential, HSE06's valence-band top lies 0.70 eV below r²SCAN's, and its conduction-band bottom 0.34 eV above r²SCAN's, whose gap is 2.77 eV with the supercell's settings. Unless it is said below, a deep level stays put while those edges move, so its depth changes by that edge's shift.", "The formation energies and levels are from single points in our DFT code with r²SCAN, at the same k-point, on the structures that VASP relaxed: the perfect cell's and the defect's at charges of +2, +1 and 0, and also as the trapped hole distorts it. The elements' energies are our DFT code's too, as the chemical potentials are. The structures, the spins, the orbitals that decide which states count and the relaxation that follows a capture are VASP's. So are r²SCAN's own gap and band edges above.", "The level (+2/0) takes more than one electron at once (negative U), and there the charge +1 lies 0.33 eV higher with its hole self-trapped (and its self-interaction taken out).", "At a charge of 0, it has 6 Ba at 2.95 Å and 2 O at 3.35 Å, where O had 6 Ba at 2.74 Å and 2 O at 3.31 Å. At a charge of +2, it has 2 O at 1.73 to 3.37 Å and 3 Ba at 2.93 Å, where O had 6 Ba at 2.74 Å and 2 O at 3.31 Å, and lies 0.4 Å off the site, and one O atom has moved 1.2 Å towards the defect's site.", "The following capture's numbers are only for information, and aren't settled, since one of its two states is never stable. At a charge of +1 the defect can capture an electron from the conduction-band bottom, which frees 3.26 eV. The atoms then move, by 3.4 amu^½ Å in mass-weighted distance, and give 0.85 eV to phonons, so the emission peaks at 2.41 eV. Of that relaxation, 0.33 eV is the correction for the cell's size, mostly for the ions' polarisation beyond it. The motion and its forces are only those within the cell. By the forces that set off that motion, the phonons' mean energy is 33 meV, and so the Huang–Rhys factor is 26. That makes the band 0.39 eV wide at half its height in the cold, and 0.53 eV at 300 K. The two states' parabolas cross 1.7 eV up, which is the classical barrier to capture without light. Any error in HSE06's gap passes into these energies. This capture is at the level (+1/0), 0.54 eV above the valence-band top and 3.26 eV below the conduction-band bottom. That isn't among the levels above, since the state at a charge of +1 misses being stable by 0.33 eV where it comes nearest. In that state the hole traps itself. 46% of its orbital is on one O, with 29% on one S nearby. The O's 6 bonds to Ba, of 2.71 to 2.82 Å, change by between −0.04 and +0.21 Å. The O moves 0.26 Å relative to those neighbours.", "With the Fermi level at the valence-band top, the formation energy is 0.80 eV at a charge of +1. By these runs that charge is never stable.", "O₂ is taken as no richer than at 1000 K and 1 bar, and all else is at 0 K. With the Fermi level less than 0.20 eV above the valence-band top its energy is below zero, so it would form until it had pushed the Fermi level back.", "The remaining notes are on the crystal's structure and ground state.", "The crystal lies 15 meV per atom above another structure of this formula, a measured one (COD 9008599) in space group Fm-3m."]}, "run_times": {"this_property": ["Our DFT code, r²SCAN single point, 6 runs: from 4 s (4 atoms, 144 k-points) to 28 s (48 atoms, 1 k-point, spin-polarised, charged cell) on 4 vCPUs (Intel Xeon), summing to 84 s.", "Our DFT code, HSE06 single point with band energies (4 atoms, 144 k-points, bands at 1 k-point): 7 s on 16 vCPUs (AMD EPYC).", "Our DFT code, r²SCAN single point with band energies, 2 runs (4 atoms, 320 k-points): 5 s (bands at 22 k-points) and 7 s (bands at 4 k-points) on 4 vCPUs (Intel Xeon).", "Our DFT code, r²SCAN DFPT Γ-point phonons, permittivity and Born charges with their ground state (4 atoms, 196 k-points, 196-point k-mesh for the density and further k-points of its own for the field's response): 15 s on 4 vCPUs (Intel Xeon 6975P-C).", "pydefect, finite-size charge corrections, 21 runs: 2 to 6 s each on 4 vCPUs, summing to 60 s.", "Its runs, timed or not, include those on the perfect crystal, and any on an element, but not those behind its hull of competing phases."]}}